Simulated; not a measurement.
{"formula": "Rb6InP3S14", "space_group": "C2/c", "property": "refractive index and optical absorption", "method": {"name": "r²SCAN+rVV10 by independent particles, moved to HSE06's gap, without excitons, local fields, phonons or spin–orbit coupling", "program": "dft", "known_error": "In our tests on 54 crystals with direct gaps over 1.2 eV, it missed the refractive index measured below the gap by 3% on average, while Abbe numbers were about a quarter too high, and absorption near the edge was often only half the measured."}, "notes": ["Local fields, which are strong in a molecule or a molecular ion, would lower the index most along its bonds, and can halve the birefringence.", "The onsets share the error of HSE06's gap. In our tests on 150 semiconductors to which it gave 1 to 4 eV, HSE06 missed the measured gap by 0.3 eV on average, and was up to about 1 eV too narrow in ionic ones.", "Coordinates of k are in the reciprocal axes of the conventional cell.", "The remaining notes are on the crystal's structure and ground state.", "The gap in r²SCAN+rVV10 is typically 20 to 30% too narrow, by our tests."], "values": {"refractive_index_at_long_wavelengths": 2.05, "electronic_permittivity": 4.2, "refractive_index_at_589_nm": 2.13, "refractive_index_at_589_nm_by_polarisation": {"at 22° from c": 2.07, "along b": 2.1, "at 39° from a": 2.23}, "birefringence_at_long_wavelengths": 0.133, "birefringence_at_589_nm": 0.156, "abbe_number": 16, "onset_of_direct_absorption_at_1_per_μm_eV": 3.13, "onset_above_band_gap_eV": 0.07, "onset_of_direct_absorption_at_10_per_μm_eV": 4.15, "direct_absorption_at_589_nm_per_μm": 0, "efficiency_of_an_ideal_solar_cell_0.5_μm_thick_by_direct_absorption_percent": 3.2}, "structure": {"cell": {"a": 19.552, "b": 10.961, "c": 12.952, "beta": 107.24}, "sites": [["Rb", "8f", 0.0932, 0.118, 0.0877], ["Rb", "8f", 0.1171, 0.3183, 0.4891], ["Rb", "8f", 0.215, 0.1143, 0.852], ["In", "4e", 0, 0.632, 0.25], ["P", "4e", 0, 0.943, 0.25], ["P", "8f", 0.1938, 0.4678, 0.8294], ["S", "8f", 0.0435, 0.1756, 0.66], ["S", "8f", 0.0428, 0.4803, 0.1288], ["S", "8f", 0.075, 0.0473, 0.3519], ["S", "8f", 0.1257, 0.3921, 0.239], ["S", "8f", 0.1302, 0.3747, 0.9052], ["S", "8f", 0.2325, 0.3621, 0.7343], ["S", "8f", 0.233, 0.0707, 0.5667]], "relaxed_in": "r²SCAN+rVV10", "starting_structure": "a measured one from the Crystallography Open Database"}, "ground_state": {"method": "r²SCAN+rVV10", "program": "dft", "energy_above_hull_meV_per_atom": 0, "magnetic_order": "none"}, "notes_on_the_results": {"notes": ["Every transition is moved up by 0.66 eV, which makes the least direct gap 3.06 eV, as in HSE06. That is also its band gap.", "The transition across r²SCAN+rVV10's least direct gap, at a point near k = (0, 0.12, 0), is weak: its Kane energy 2|p|²/m is 0.13 eV, as a mean over polarisations. The first transition at that point whose mean Kane energy is 1 eV or more lies 1.40 eV higher.", "Some polarisation reaches 1 per μm at 3.06 eV, and at 3.62 eV all of them do, a spread of 0.56 eV. The first polarisation lies at 24° from a and the last nearly perpendicular to the ab plane, 61° apart.", "Up to 10 eV, the mean ε₂, smoothed by 0.1 eV, has peaks of 0.49 at 3.3 eV, 4.6 at 5.6 eV, 5.8 at 7.6 eV and 5.9 at 8.8 eV.", "Sunlight (AM1.5G) offers 1.5 mA/cm² above the band gap of 3.06 eV, of which a film 500 nm thick on a mirror, with no reflection at its front, absorbs 1.3. With only the radiative loss of a perfect absorber with that gap, a film's efficiency would be 3.2%."]}, "run_times": {"this_property": ["HSE06 single point with band energies (48 atoms, 4 k-points, bands at 4 k-points): 47 s on 32 vCPUs (AMD EPYC).", "r²SCAN+rVV10 single point with independent-particle optics (48 atoms, 18 k-points, 401 bands, k·p interpolation between the k-points): 96 s on 16 vCPUs (AMD EPYC).", "r²SCAN+rVV10 single point with independent-particle optics (48 atoms, 18 k-points, 1 k-point for the optics, 86 empty bands): 64 s on 16 vCPUs (AMD EPYC).", "Together these used 68 vCPU-minutes."]}}